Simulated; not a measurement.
{"formula": "RbBiGeO4", "space_group": "P2_1/m", "property": "spin–orbit splittings at the band edges", "method": {"name": "r²SCAN with spin–orbit coupling", "program": "dft", "known_error": "In our tests on 11 semiconductors with no atom heavier than tellurium, r²SCAN's split-off energies were typically 5% under the measured ones (in Carrier and Wei, arXiv:cond-mat/0403409), while its gaps are usually too narrow, and its spin splittings have had only one test against measurement (Sakano et al., arXiv:1205.3005)."}, "notes": ["The bands, and so the gap, were made self-consistent with spin–orbit coupling, with no atom moved.", "The crystal has an inversion, which with time reversal keeps every level twofold, so no band's spins are split.", "Coordinates of k are in the reciprocal axes of the conventional cell.", "The remaining notes are on the crystal's structure and ground state.", "With spin–orbit coupling a gap in r²SCAN is usually too narrow, so it needn't be nearer the real one than the gap without."], "values": {"r²SCAN_gap_without_the_coupling_eV": 3.77, "r²SCAN_gap_with_the_coupling_eV": 3.4, "valence_top_at": "near k = (0.5, 0.29, 0)", "conduction_bottom_at": "near k = (0.5, 0.25, 0)", "valence_spin_splitting_meV": 0, "valence_spin_splitting_coefficient_α_eV_Å": 0, "conduction_spin_splitting_meV": 0, "conduction_spin_splitting_coefficient_α_eV_Å": 0}, "structure": {"cell": {"a": 6.303, "b": 5.892, "c": 7.606, "beta": 110.43}, "sites": [["Rb", "2e", 0.1987, 0.25, 0.4569], ["Bi", "2e", 0.2769, 0.25, 0.9864], ["Ge", "2e", 0.7652, 0.25, 0.8238], ["O", "2e", 0.9288, 0.25, 0.683], ["O", "2e", 0.9726, 0.25, 0.0555], ["O", "4f", 0.4132, 0.5119, 0.1974]], "relaxed_in": "r²SCAN", "starting_structure": "a calculated one from the Alexandria database"}, "ground_state": {"method": "r²SCAN", "program": "dft", "energy_above_hull_meV_per_atom": 25, "magnetic_order": "none"}, "notes_on_the_results": {"notes": ["Without the coupling, neither edge is a threefold level that lies clear of the other bands, so no split-off energy is given.", "The remaining notes are on the crystal's structure and ground state.", "Without spin–orbit coupling, a wide gap in r²SCAN of an oxide of Bi is typically within about 10% of the measured edge of absorption."]}, "run_times": {"this_property": ["r²SCAN+SOC single point with band energies (14 atoms, 36 k-points, with a search for the band edges over many further k-points): 8 s on 16 vCPUs (AMD EPYC)."]}}